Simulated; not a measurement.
{"formula": "Ba3Mn3N5", "space_group": "P-1", "property": "magnetic ground state among collinear orders", "method": {"name": "r²SCAN", "program": "dft", "known_error": "On insulators without a U in our tests, it told rightly whether a magnet has a net moment or is an antiferromagnet in 124 of 135, missed measured ordered moments by 0.4 μB on average, and gave an order to 9 of 22 that really have none. Its competing phases and elements may have used any of our builds. Put on one zero, their energies agreed within 0.13 meV per atom in nine of ten, but about one magnetic run in fifty ended in another state."}, "notes": ["The moments are spins alone, and a site's is that within a sphere whose radius is about 0.4 of its atom's shortest bond.", "A label such as Mn1 counts that element's sites, in the structure's order."], "caution": "Some of these results are doubtful; see the notes after them.", "structure": {"cell": {"a": 5.923, "b": 8.029, "c": 8.866, "alpha": 103.99, "beta": 105.7, "gamma": 102.61}, "sites": [["Ba", "2i", 0.1714, 0.3678, 0.3833], ["Ba", "2i", 0.2041, 0.2246, 0.733], ["Ba", "2i", 0.2548, 0.9189, 0.1104], ["Mn", "2i", 0.2024, 0.4885, 0.0905], ["Mn", "2i", 0.4001, 0.8392, 0.4876], ["Mn", "2i", 0.415, 0.6758, 0.8258], ["N", "2i", 0.1752, 0.5759, 0.8959], ["N", "2i", 0.2604, 0.2447, 0.0562], ["N", "2i", 0.2751, 0.0213, 0.4424], ["N", "2i", 0.3477, 0.6689, 0.3079], ["N", "2i", 0.3338, 0.7467, 0.6486]], "relaxed_in": "r²SCAN", "starting_structure": "a calculated one from the Alexandria database"}, "values": {"magnetic_order": "antiferromagnetic", "kind_of_order_is_decided_in_this_method": true, "net_moment_μB_per_formula_unit": 0.0, "site_moments_μB": {"Mn1": [3.23, -3.23], "Mn2": [1.56, -1.56], "Mn3": [1.63, -1.63], "N5": [0.12, -0.12]}, "list_of_orders": [{"order": "the ground state's order (spins opposed in all of the Mn2–Mn2 pairs at 2.52 Å, all of the Mn1–Mn1 pairs at 2.57 Å, all of the Mn1–Mn3 pairs at 2.88 Å, all at 3.44 Å, none of the Mn2–Mn3 pairs at 3.54 Å, all of the Mn1–Mn2 pairs at 3.64 Å and none of the Mn1–Mn3 pairs at 3.94 Å)", "energy_meV_per_magnetic_atom": -242}, {"order": "spins opposed in all of the Mn2–Mn2 pairs at 2.52 Å, all of the Mn1–Mn1 pairs at 2.57 Å, none of the Mn1–Mn3 pairs at 2.88 Å, all at 3.44 Å, none of the Mn2–Mn3 pairs at 3.54 Å, all of the Mn1–Mn2 pairs at 3.64 Å and none of the Mn1–Mn3 pairs at 3.94 Å", "energy_meV_per_magnetic_atom": -205}, {"order": "spins opposed in all of the Mn2–Mn2 pairs at 2.52 Å, all of the Mn1–Mn1 pairs at 2.57 Å, all of the Mn1–Mn3 pairs at 2.88 Å, all at 3.44 Å, none of the Mn2–Mn3 pairs at 3.54 Å, none of the Mn1–Mn2 pairs at 3.64 Å and none of the Mn1–Mn3 pairs at 3.94 Å", "energy_meV_per_magnetic_atom": -205}, {"order": "spins opposed in all of the Mn2–Mn2 pairs at 2.52 Å, all of the Mn1–Mn1 pairs at 2.57 Å, all of the Mn1–Mn3 pairs at 2.88 Å, none at 3.44 Å, all of the Mn2–Mn3 pairs at 3.54 Å, all of the Mn1–Mn2 pairs at 3.64 Å and all of the Mn1–Mn3 pairs at 3.94 Å", "energy_meV_per_magnetic_atom": -174}, {"order": "parallel spins", "energy_meV_per_magnetic_atom": 0}]}, "ground_state": {"method": "r²SCAN", "program": "dft", "energy_above_hull_meV_per_atom": 62}, "notes_on_the_results": {"notes": ["By their coarse meshes of k-points, the list's energies can be several meV off.", "Spins are opposed in all of the Mn2–Mn2 pairs at 2.52 Å and in all of the Mn1–Mn1 pairs at 2.57 Å. The pairs that N bridges at over 140° are Mn–N–Mn at 3.54 Å (154°) and 3.94 Å (155°), all parallel; and Mn–N–Mn at 3.64 Å (164°), all opposed.", "This is the lowest state found from 70 collinear starts. The list's distances and energies, per Mn, are from rougher runs with fewer k-points, on one structure close to the final one. With the two compared states relaxed and with the full k-points, this state lies 218 meV per Mn below parallel spins. The list leaves out further states, from −205 up.", "Calculated moments can open a gap as narrow as this crystal's in one that is really a metal, as r²SCAN's do in TaSe₂, though a real gap may also be wider."]}}